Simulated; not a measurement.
{"formula": "Gd4MgIr", "space_group": "F-43m", "property": "Bader charges", "method": {"name": "r²SCAN, with Bader's analysis of the density", "program": "our DFT code", "known_error": "In our tests on over 100 crystals, our DFT code's and VASP's mean charges of an element differed by 0.01 e in the median, and by about 0.3 e at most, in perchlorates, where our DFT code's match a calculation with all the electrons."}, "notes": ["Sites are numbered by element in the order of the structure's list, and are given only where an element's atoms differ by 0.05 e or more.", "A range is over the atoms of one site, which the magnetic order or its distortion makes unlike.", "A Bader charge is not an oxidation state: in a salt it's usually smaller, and in an alloy it also counts how the atoms share the space.", "Our own script averages the atoms' charges, and gives any maximum of the density on a bond between two like atoms of a non-metal or metalloid to those atoms.", "Electrons between the atoms, as in an electride, count as an atom's unless the density has a maximum there.", "The values leave out spin–orbit coupling.", "The remaining notes are on the crystal's structure and ground state.", "r²SCAN can choose the wrong magnetic order in a metal."], "caution": "The crystal's structure or ground state is in some doubt; see the notes after the results.", "values": {"mean_charges_e": {"Gd": 0.79, "Mg": -0.64, "Ir": -2.51}, "charges_of_unlike_sites_e": {"Gd1": 1.13, "Gd2": {"from": 0.34, "to": 0.53}, "Gd3": 0.91, "Mg": {"from": -0.81, "to": -0.46}}, "mean_basin_volumes_Å3": {"Gd": 26.0, "Mg": 28.5, "Ir": 34.1}}, "structure": {"cell": {"a": 13.866}, "sites": [["Gd", "16e", 0.0955, 0.0955, 0.0955], ["Gd", "24f", 0.3118, 0, 0], ["Gd", "24g", 0.5617, 0.25, 0.25], ["Mg", "16e", 0.3291, 0.3291, 0.3291], ["Ir", "16e", 0.8908, 0.8908, 0.8908]], "relaxed_in": "r²SCAN", "starting_structure": "a calculated one from the Open Quantum Materials Database"}, "ground_state": {"method": "r²SCAN", "program": "our DFT code", "energy_above_hull_meV_per_atom": 0, "magnetic_order": "ferrimagnetic", "kind_of_order_is_decided_in_this_method": false}, "notes_on_the_results": {"notes": ["The remaining notes are on the crystal's structure and ground state.", "The magnetic order is undecided, since the lowest states are too close to rank with confidence. Its opposed Gd moments are equal, as in an antiferromagnet, and it counts as ferrimagnetic only because the cell that was calculated lacks the symmetry that relates their sites in the structure that is given.", "In its magnetic order, a distortion strains the crystal by up to 0.4% and shifts atoms by up to 0.07 Å, which is averaged out in the structure that is given."]}, "run_times": {"this_property": ["Our DFT code, r²SCAN single point with Bader charges (24 atoms, 5×5×5 k-mesh, spin-polarised): 6.6 min on 16 vCPUs (AMD EPYC)."]}}